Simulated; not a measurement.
{"formula": "ZrCuSi", "space_group": "Pnma", "property": "pair of antisites", "of": {"defect": "Cu and Si on each other's sites", "charge": 0}, "method": {"name": "r²SCAN supercell, relaxed in a fixed cell", "program": "dft", "known_error": "It wasn't checked against measurement; in our tests larger cells changed it by up to 0.52 eV, and may change it by more where the two atoms aren't neighbours or leave their sites."}, "notes": ["Two nearby atoms of unlike elements, from among Cu, Si and Zr, were exchanged in a supercell of 48 atoms that repeats every 9.7 Å, and all atoms were relaxed in the fixed cell."], "structure": {"cell": {"a": 6.508, "b": 3.928, "c": 7.242}, "sites": [["Zr", "4c", 0.0079, 0.25, 0.196], ["Cu", "4c", 0.1728, 0.25, 0.5775], ["Si", "4c", 0.2807, 0.25, 0.9014]], "relaxed_in": "r²SCAN", "starting_structure": "a calculated one from the Materials Project"}, "values": {"energy_to_exchange_two_nearby_atoms_eV": 1.25}, "ground_state": {"method": "r²SCAN", "program": "dft", "energy_above_hull_meV_per_atom": 0, "magnetic_order": "none"}, "notes_on_the_results": {"notes": ["The cheapest pair that stays exchanged is Cu–Si (2.36 Å), whose exchange takes 1.25 eV.", "The mean distance to the atoms that were nearest to each site goes from 2.43 to 2.50 Å with Si on Cu's site (3 Si and 1 Cu, which end at 2.30 to 2.82 Å) and from 2.43 to 2.44 Å with Cu on Si's site (1 Si and 3 Cu, which end at 2.30 to 2.57 Å). Those atoms are each site's nearest before the swap, and needn't be so afterwards.", "A learned potential (PET-OMat) gave DFT its first guesses, and found no other low minimum by pushing the atoms around this pair, leaving aside any in which it goes back. Also relaxed: Cu–Si (2.45 Å), 0.30 eV higher; Cu–Si (2.56 Å), 0.41 eV higher. That comparison is only on the relaxation's coarser k-points. Si–Zr (2.81 Å) doesn't count, since on relaxing one of the two atoms goes back to its own site. Further pairs were relaxed only with that potential, which puts Cu–Zr (2.82 Å), Cu–Zr (2.95 Å), Cu–Zr (2.96 Å) and 3 more higher, though it can misrank them."]}, "run_times": {"this_property": ["The learned potential PET-OMat, relaxations of a supercell with an antisite pair (48 atoms, 10 defect positions): 29 s on 16 vCPUs (AMD EPYC).", "r²SCAN relaxation in a fixed cell, 5 runs (48 atoms, 3×3×3 k-mesh): from 36 s (5 steps) to 2.7 min (13 steps) on 16 vCPUs (AMD EPYC), summing to 5.9 min.", "r²SCAN single point, 10 runs: from 12 s (12 atoms, 864 k-points) to 3.3 min (48 atoms, 6×6×6 k-mesh) on 16 vCPUs (AMD EPYC), summing to 17 min.", "r²SCAN single point (12 atoms, 108 k-points): 13 s on 4 vCPUs (AMD EPYC).", "Together these used 6.2 vCPU-hours.", "Its runs, timed or not, include those on the perfect crystal."]}}